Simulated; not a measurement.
{"formula": "PtS2", "space_group": "R-3m", "property": "point defect", "of": {"defect": "As on S's site"}, "method": {"name": "DD-RSH-CAM supercell at one k-point, with the atoms held where r²SCAN+rVV10 left them after a search in PBEsol, and corrected for its size", "program": "VASP 6.6.1, with our DFT code for the band gap and the permittivities, our DFT code for the step to the valence-band top, and pydefect 0.10.1 for the correction", "known_error": "Four deep acceptors' levels were 0.4 to 1.2 eV deeper than measured. Any check of this hybrid's levels against measurement, here or in the notes, used r²SCAN's step from the supercell's highest filled level to the valence-band top. None was repeated with the hybrid's own step, which is used here. That step is calculated in our DFT code, and is taken to be the same in VASP."}, "notes": ["Charges from +1 to −1 were calculated, in a supercell of 48 atoms whose images lie 10.2 Å apart. There, at one mean-value k-point, away from Γ, VASP relaxed seven defect structures with PBEsol, and then, with r²SCAN+rVV10, the best at each charge that the defect held. A relaxation stops, often at its first step in the second functional, once it is predicted to gain under 4 meV more in the first or 8 meV in the second, and that gain is counted. One that runs out of steps may have up to 50 meV left. The size correction (after Kumagai and Oba) uses a static permittivity of 4.1 to 13.3 by axis.", "This method has missed carriers that trap themselves on low-spin Co in its oxides, so it may miss one on Pt here, and a level near a band edge may in truth be deeper.", "Only the nearest neighbours are listed, so longer bonds may be left out.", "The remaining notes are on the crystal's structure and ground state.", "The gap in r²SCAN+rVV10 is typically 20 to 30% too narrow, by our tests."], "caution": "Some of these results are doubtful; see the notes after them.", "structure": {"cell": {"a": 3.523, "c": 18.561}, "sites": [["Pt", "3a", 0, 0, 0], ["S", "6c", 0, 0, 0.4005]], "relaxed_in": "r²SCAN+rVV10", "starting_structure": "a calculated one from the Alexandria database"}, "values": {"host_band_gap_eV": 2.14, "stable_charges": [1, 0, -1], "transition_levels": [{"charges": "+1/0", "above_valence_band_eV": null, "below_conduction_band_eV": null}, {"charges": "0/-1", "above_valence_band_eV": 0.75, "below_conduction_band_eV": 1.39}]}, "ground_state": {"method": "r²SCAN+rVV10", "program": "our DFT code", "energy_above_hull_meV_per_atom": 38, "magnetic_order": "none"}, "notes_on_the_results": {"notes": ["VASP then ran DD-RSH-CAM on three of the defect's structures and on the perfect cell, with the atoms held. Those are the states that were stable in r²SCAN or might become so, and the hybrid hasn't tested any other charge. The valence-band top is the perfect cell's highest level, moved by DD-RSH-CAM's own step from its k-point to the true top, and the gap of 2.1 eV is DD-RSH-CAM's by our DFT code. These values leave out spin–orbit coupling, which widens the ground state's gap by 0.03 eV. The step from the perfect cell's highest filled level to the valence-band top is 0.17 eV, by two DD-RSH-CAM runs in our DFT code on r²SCAN+rVV10's structures: the perfect supercell at its one k-point, and the crystal's own cell on a k-mesh. Having only one k-point shifts that level, usually downwards through the exact exchange, and counting the step from it cancels that error. DD-RSH-CAM's share of exact exchange falls from 100% at short range to 11% at long range, which is the inverse of the crystal's electronic permittivity, and is half way between at 0.4 Å. Where a band edge is made of d levels whose shell isn't full, DD-RSH-CAM's gap can be far too wide: by 1 to 3 eV in the monoxides from MnO to NiO (Liu et al., 2020, J. Phys.: Condens. Matter 32, 015502). In our tests it is 0.7 eV too wide in TiO₂, whose shell is empty, and in LiCoO₂, whose cobalt has no moment, it is 6.5 eV where HSE06 gives 4.2.", "As the Fermi level rises through the gap, the defect's charge goes from +1 to 0, then −1. (0/−1) lies 0.75 eV above the valence-band top and 1.39 eV below the conduction-band bottom.", "At a charge of −1, it has 3 Pt at 2.49 Å, where S had 3 Pt at 2.39 Å. At a charge of 0, with one unpaired electron and 36% of the atoms' spin on one As and one S, it has 3 Pt at 2.46 Å, where S had 3 Pt at 2.39 Å. At a charge of +1, it has 3 Pt at 2.44 Å, where S had 3 Pt at 2.39 Å.", "At a charge of −1, DD-RSH-CAM leaves a force of 0.7 eV/Å, net of any in the perfect cell, on an atom, so that state might gain up to some tenths of an eV by relaxing.", "With two or more holes, this defect may have a lower structure than the search found, since the atoms around it can then bond or move in more ways than were tried. So the values that this is likeliest to change aren't given, and the others are for the structures that were found.", "The remaining notes are on the crystal's structure and ground state.", "The crystal lies 38 meV per atom above another structure of this formula, a measured one (COD 1541044) in space group P-3m1."]}, "run_times": {"this_property": ["Our DFT code, r²SCAN DFPT permittivity and Born charges with their ground state (3 atoms, 256 k-points, further k-points of its own for the field's response): 28 s on 4 vCPUs (AMD EPYC).", "Our DFT code, RPA@r²SCAN dielectric matrix at one q-point with its ground state (3 atoms, 16 k-points, 597 empty bands, 150 eV screening cutoff): 5 s on 4 vCPUs (AMD EPYC).", "Our DFT code, DD-RSH-CAM single point (3 atoms, 256 k-points): 17 s on 16 vCPUs (AMD EPYC).", "Our DFT code, DD-RSH-CAM's screened stand-in single point with band energies (3 atoms, 256 k-points, bands at 5 k-points): 33 s on 16 vCPUs (AMD EPYC).", "Our DFT code, r²SCAN single point, 2 runs (3 atoms): 3 s (196 k-points) and 5 s (578 k-points) on 4 vCPUs (AMD EPYC).", "Our DFT code, r²SCAN single point with band energies, 3 runs (3 atoms, 196 k-points): from 3 s (bands at 100 k-points) to 5 s (bands at 70 k-points) on 4 vCPUs (AMD EPYC), summing to 11 s.", "Our DFT code, HSE06 single point with band energies (3 atoms, 196 k-points, bands at 6 k-points): 31 s on 16 vCPUs (AMD EPYC).", "Our DFT code, r²SCAN single point with band energies (3 atoms, 256 k-points, bands at 4 k-points): 5 s on 4 vCPUs (AMD EPYC).", "Our DFT code, r²SCAN DFPT Γ-point phonons, permittivity and Born charges with their ground state (3 atoms, 256 k-points, further k-points of its own for the field's response): 29 s on 4 vCPUs (AMD EPYC).", "pydefect, finite-size charge corrections, 13 runs: 2 to 3 s each on 4 vCPUs, summing to 28 s.", "Our DFT code, DD-RSH-CAM single point of the perfect supercell for the step to the valence-band top (48 atoms, 1 k-point): 40 s on 16 vCPUs (Intel Xeon).", "Our DFT code, DD-RSH-CAM single point with band edges for the step to the valence-band top (3 atoms, 256 k-points): 25 s on 16 vCPUs (Intel Xeon).", "Its runs, timed or not, include those on the perfect crystal, and the semilocal search for the defect's structures."]}}